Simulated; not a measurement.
{"formula": "LaCo2Ga2", "space_group": "P4/nmm", "property": "magnetic ground state among collinear orders", "method": {"name": "r²SCAN", "program": "dft", "known_error": "On metals of V to Ni other than oxides and halides in our tests, it told rightly whether a magnet has a net moment or is an antiferromagnet in 82 of 96, made strong magnets' net moments 14% too large on average, and gave moments to 13 of 22 that have no magnetic order. Its competing phases and elements may have used any of our builds. Put on one zero, their energies agreed within 0.13 meV per atom in nine of ten, but about one magnetic run in fifty ended in another state."}, "notes": ["The moments are spins alone, and a site's is that within a sphere whose radius is about 0.4 of its atom's shortest bond.", "A label such as Co1 counts that element's sites, in the structure's order.", "r²SCAN puts the magnetic metals Cr, Fe and Co too low in energy beside many of their compounds, so one that has been made can seem unstable, most of all where that element is among its competing phases.", "Plain r²SCAN's moments in the antiferromagnetic metals that we tested were about right where the measured ones are large, but 1 to 2 μB too high where those are about 2 μB or less. Plain r²SCAN also gives moments, small or large, to many metals that have no magnetic order."], "caution": "Some of these results are doubtful; see the notes after them.", "values": {"magnetic_order": "antiferromagnetic", "kind_of_order_is_decided_in_this_method": true, "net_moment_μB_per_formula_unit": 0.0, "site_moments_μB": {"Co1": [1.32, -1.32], "Co2": [1.56, -1.56]}, "list_of_orders": [{"order": "the ground state's order (spins opposed in all of the Co1–Co1 pairs at 2.96 Å, all of the Co2–Co2 pairs at 3.99 Å and half of the Co1–Co2 pairs at 4.21 Å)", "energy_meV_per_magnetic_atom": -56}, {"order": "spins opposed in half of the Co1–Co1 pairs at 2.96 Å, half of the Co2–Co2 pairs at 3.99 Å and 3/4 of the Co1–Co2 pairs at 4.21 Å", "energy_meV_per_magnetic_atom": -30}, {"order": "spins opposed in half of the Co1–Co1 pairs at 2.96 Å, half of the Co2–Co2 pairs at 3.99 Å and 1/4 of the Co1–Co2 pairs at 4.21 Å (0.8 to 1.4 μB on Co)", "energy_meV_per_magnetic_atom": -26}, {"order": "parallel spins (0.2 to 1.6 μB on Co)", "energy_meV_per_magnetic_atom": 0}]}, "structure": {"origin_choice": 2, "cell": {"a": 4.222, "c": 10.041}, "sites": [["La", "2c", 0.25, 0.25, 0.2388], ["Co", "2a", 0.75, 0.25, 0], ["Co", "2c", 0.25, 0.25, 0.6354], ["Ga", "2b", 0.75, 0.25, 0.5], ["Ga", "2c", 0.25, 0.25, 0.8862]], "relaxed_in": "r²SCAN", "starting_structure": "a calculated one from the Open Quantum Materials Database"}, "ground_state": {"method": "r²SCAN", "program": "dft", "energy_above_hull_meV_per_atom": 199}, "notes_on_the_results": {"notes": ["By their coarse meshes of k-points, the list's energies can be several meV off.", "Another structure of this formula, one from Alexandria in space group I4/mmm, lies 54 meV per atom below the crystal.", "Spins are opposed in all of the Co1–Co1 pairs at 2.99 Å and in all of the Co2–Co2 pairs at 4.04 Å. The spins form alternating (100) layers, 2.1 Å apart.", "This is the lowest state found from 14 collinear starts. The list's distances and energies, per Co, are from rougher runs with fewer k-points, on one structure close to the final one. With the two compared states relaxed and with the full k-points, this state lies 53 meV per Co below parallel spins. The list leaves out further states, from −23 up.", "Parallel spins gain 8.3 meV per Co when they are relaxed from the opposed order's symmetrised structure and larger moments. That shifts atoms by up to 0.06 Å, and the gain includes any tilts or other moves that come with it. The comparison of the orders is with that state."]}}